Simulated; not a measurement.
{"reaction": "SnCl(OH)3 → Sn(OH)3 + Cl", "what": "Loss of Cl from chlorotrihydroxotin as a radical, in the gas", "ligands": {"OH": "hydroxo"}, "about": "Each species is calculated as one uncharged molecule in vacuum, in its lowest form found, whatever its form in a real solid, liquid or vapour. Molecules are chosen to fill series, and some have never been made.", "series": ["Loss of Cl from MCl(OH)3 as a radical, in the gas", "Loss of X from Sn(OH)3X as a radical, in the gas", "Loss of Cl from SnClZ3 as a radical, in the gas", "Loss of Cl from SnClₙ(OH)₄₋ₙ as a radical, in the gas"], "method": {"program": "The DFT code, in Gaussian basis sets, with all electrons and scalar relativity (X2C).", "structures": "Shapes, conformers and spins were searched with the learned potential OrbMol-v2. The lowest few of each spin were then relaxed in PBE0-D3(BJ), which also gave the harmonic vibrations. That used x2c-TZVPPall on C and H, and the energies' basis on other atoms.", "energies": "Single points on those structures, each with a search for lower electronic states, in x2c-TZVPPall (quadruple zeta from K on) with added diffuse functions, and with no counterpoise correction. Open shells are unrestricted, and so is a singlet where that lowers it. Each species has the spin that is lowest in ωB97M-V, which is the main method. ωB97M(2) is a double hybrid.", "CCSD(T)": "On restricted Hartree–Fock orbitals, in x2c-TZVPPall, plus MP2's change on going to x2c-QZVPPall with added diffuse functions. Hf to Hg instead have cc-pwCVTZ-PP and cc-pwCVQZ-PP, with core potentials. The valence is correlated, with any shells just under it, and the rest is frozen. It isn't extrapolated to a complete basis.", "thermal_terms": "An ideal gas at 1 bar, of rigid rotors with PBE0-D3(BJ)'s unscaled harmonic vibrations. The entropy of modes under about 100 cm⁻¹ is damped by Grimme's formula. Only one conformer counts, so entropies and free energies of floppy molecules are rough. All the methods share these terms, and the spin–orbit shift.", "charges_and_bond_orders": "Intrinsic charges and spin populations come from the DFT code's own form of intrinsic atomic orbitals, and bond orders are Wiberg–Mayer indices in similar orbitals.", "spin_orbit_coupling": "Its shift is that of self-consistent two-component PBE0, in a triple-zeta basis with spin–orbit core potentials on heavy atoms. A light degenerate radical has its first-order lowering instead, and a free F, Cl or Br atom has its hydride's shift plus that lowering (an atom's from the DFT code's built-in PBE atom)."}, "check_against_measurements": "On 36 measured main-group bond enthalpies (nearly all to H, halogens or alkyls, and none of them to Ga or In), ωB97M-V is off by a mean of 10 kJ/mol (3.1%), and passes the marks that were set beforehand. Its changes between like molecules are 18% off, and 40 of the 40 clear ones have the right sign. The other methods' mean errors are PBE0-D3(BJ) 4.7% on 39, r²SCAN-D4 5.4% on 39, ωB97M(2) 3.3%, CCSD(T) 3.3% on 38. Cases that the two ωB97M functionals were probably fitted to don't count for those.", "check_of_the_search": "Of 139 random reactions that were searched again, with 2.5 times the effort and other random starts, 0 of 263 species and 2 of 32 saddles came out over 4 kJ/mol lower. The largest fall in a barrier was 41 kJ/mol (13%). The reaction enthalpies moved by a mean of 0.1 kJ/mol (0.04%). That leaves out 1 whose repeat hadn't ended.", "products_less_reactants": {"enthalpy_at_298_K_kJ_per_mol": {"ωB97M-V": 366.2, "PBE0-D3(BJ)": 360.0, "r²SCAN-D4": 356.9, "ωB97M(2)": 367.8, "CCSD(T)": 365.3}, "agreement": "The 5 values agree on its sign. They span 11 kJ/mol, or 3% of ωB97M-V's.", "its_parts_kJ_per_mol": {"ωB97M-V electronic energy": 374.0, "spin–orbit shift": -3.8, "PBE0-D3(BJ) zero-point energy": -6.9, "heating to 298 K": 2.8}, "PBE0-D3(BJ)_entropy_at_298_K_J_per_mol_K": 130, "ωB97M-V_Gibbs_energy_at_1_bar_kJ_per_mol": {"298 K": 327, "500 K": 302, "700 K": 276}, "D3(BJ)_dispersion's_part_of_PBE0's_value_kJ_per_mol": 5.3}, "the_broken_bond_in_PBE0-D3(BJ)": {"ligand": "Cl", "distances_Å": {"Sn–Cl": 2.307}, "bond_order": 0.82, "relaxed_force_constant_N_per_m": 214, "ligand's_intrinsic_charge_e": -0.38, "ligand's_Bader_charge_e": -0.57, "electronic_energy_to_part_the_unrelaxed_fragments_kJ_per_mol": 376, "their_relaxation_afterwards_kJ_per_mol": {"the rest": -9, "the ligand": 0}}, "ceilings_on_the_rate": {"method": "A rough ceiling, as no path was searched: the equilibrium constant, times the rate at which the two products would rejoin if every collision of hard spheres 5 Å across did so, and at most kT/h. A barrier to rejoining, a change of spin or the need to line up makes the real rate lower, perhaps by powers of ten. It's the forward rate alone, in the high-pressure limit, so a small molecule at a reactor's pressure can be far slower, and a surface far faster. The rates aren't checked against measurements, and an error of 10 kJ/mol changes one 8-fold at 300 °C. The methods share their entropies, whose error can be tenfold too, and isn't in the spread.", "200 °C": {"log10_of_the_rate_per_s": {"ωB97M-V": -23.8, "PBE0-D3(BJ)": -23.1, "r²SCAN-D4": -22.8, "ωB97M(2)": -24.0, "CCSD(T)": -23.7}, "spread_across_methods_in_powers_of_ten": 1.2, "in_ωB97M-V": {"set_by": "the products' parting", "ΔH_kJ_per_mol": 367, "log10_of_the_prefactor_of_exp(−ΔH/RT)_per_s": 16.6}}, "300 °C": {"log10_of_the_rate_per_s": {"ωB97M-V": -16.8, "PBE0-D3(BJ)": -16.2, "r²SCAN-D4": -16.0, "ωB97M(2)": -17.0, "CCSD(T)": -16.7}, "spread_across_methods_in_powers_of_ten": 1.0, "in_ωB97M-V": {"set_by": "the products' parting", "ΔH_kJ_per_mol": 367, "log10_of_the_prefactor_of_exp(−ΔH/RT)_per_s": 16.6}}, "400 °C": {"log10_of_the_rate_per_s": {"ωB97M-V": -11.9, "PBE0-D3(BJ)": -11.4, "r²SCAN-D4": -11.2, "ωB97M(2)": -12.0, "CCSD(T)": -11.8}, "spread_across_methods_in_powers_of_ten": 0.8, "in_ωB97M-V": {"set_by": "the products' parting", "ΔH_kJ_per_mol": 367, "log10_of_the_prefactor_of_exp(−ΔH/RT)_per_s": 16.5}}}, "species": [{"species": "SnCl(OH)3", "name": "chlorotrihydroxotin", "formula": "H3ClO3Sn", "spin": "singlet", "starts_relaxed": {"by the learned potential": 32, "by DFT, until clearly higher": 5}, "in_PBE0-D3(BJ)": {"bonds_to_the_centre": [{"ligand": "Cl", "count": 1, "distances_Å": {"Sn–Cl": 2.307}, "bond_order": 0.82, "relaxed_force_constant_N_per_m": 214, "ligand's_intrinsic_charge_e": -0.38}, {"ligand": "OH", "count": 3, "distances_Å": {"Sn–O": 1.935}, "bond_order": 0.77, "relaxed_force_constant_N_per_m": 356, "ligand's_intrinsic_charge_e": -0.45}], "angles_degrees": {"Cl–Sn–O": [107, 109, 113], "O–Sn–O": [105, 109, 113]}, "centre's_charge_e": {"intrinsic": 1.75, "Bader": 2.38}, "dipole_moment_D": 1.29, "highest_filled_level_eV": -9.35, "orbital_gap_eV": 7.2, "zero_point_energy_kJ_per_mol": 106.9, "entropy_at_298_K_J_per_mol_K": 396, "strongest_harmonic_infrared_bands_[cm⁻¹,km/mol]": [[653, 102], [663, 104], [874, 94], [3891, 183], [3899, 82]], "atoms_Å": "Sn 0.000 0.000 0.000; Cl 0.419 -1.941 -1.174; O 1.598 0.517 0.962; H 1.870 1.412 0.746; O -0.431 1.514 -1.136; H -1.361 1.564 -1.367; O -1.502 -0.352 1.180; H -1.694 -1.288 1.266"}}, {"species": "Sn(OH)3", "name": "trihydroxotin", "formula": "H3O3Sn", "spin": "doublet", "⟨S²⟩_in_ωB97M-V": 0.757, "starts_relaxed": {"by the learned potential": 40, "by DFT, until clearly higher": 4}, "in_PBE0-D3(BJ)": {"bonds_to_the_centre": [{"ligand": "OH", "count": 3, "distances_Å": {"Sn–O": 1.972}, "bond_order": 0.8, "relaxed_force_constant_N_per_m": 283, "ligand's_intrinsic_charge_e": -0.46}], "angles_degrees": {"O–Sn–O": [105, 106]}, "centre's_charge_e": {"intrinsic": 1.38, "Bader": 1.81}, "centre's_intrinsic_spin_population": 0.57, "dipole_moment_D": 1.9, "highest_filled_level_eV": -6.86, "orbital_gap_eV": 2.94, "zero_point_energy_kJ_per_mol": 100.0, "entropy_at_298_K_J_per_mol_K": 361, "strongest_harmonic_infrared_bands_[cm⁻¹,km/mol]": [[587, 25], [596, 221], [812, 40], [822, 139], [3885, 241]], "atoms_Å": "Sn 0.000 0.000 0.000; O 0.041 1.365 -1.423; H 0.825 1.919 -1.396; O 0.592 0.929 1.636; H 0.286 0.510 2.444; O -1.906 -0.415 0.289; H -2.398 -0.538 -0.526"}}, {"species": "Cl", "name": "chlorine atom", "formula": "Cl", "smiles": "[Cl]", "spin": "doublet", "⟨S²⟩_in_ωB97M-V": 0.752}], "run_times": ["search over shapes, conformers and spins, with the learned potential OrbMol-v2, 2 runs (7 to 8 atoms): 48 to 76 s each on 4 vCPUs (AMD EPYC).", "PBE0-D3(BJ) relaxations and vibrations, in the DFT code, 3 runs (1 to 8 atoms): 5 to 507 s each on 4 vCPUs (AMD EPYC, Intel Xeon).", "single points in four functionals, with PBE0's charges and bond orders, in the DFT code, 3 runs (1 to 8 atoms): 7 to 75 s each on 4 vCPUs (AMD EPYC, Intel Xeon).", "PBE0 single points without and with spin–orbit coupling, in the DFT code, 3 runs (2 to 8 atoms): 3 to 38 s each on 4 vCPUs (AMD EPYC).", "CCSD(T) in a triple-zeta basis, and MP2 in a quadruple-zeta one, in the DFT code (8 atoms): 33 s on 16 vCPUs (Intel Xeon).", "CCSD(T) in a triple-zeta basis, and MP2 in a quadruple-zeta one, in the DFT code (7 atoms): 89 s on 8 vCPUs (AMD EPYC).", "CCSD(T) in a triple-zeta basis, and MP2 in a quadruple-zeta one, in the DFT code (1 atoms): 4 s on 4 vCPUs (AMD EPYC).", "PBE0-D3(BJ) single points of the two unrelaxed fragments, in the DFT code (7 atoms): 8 s on 4 vCPUs (AMD EPYC)."]}